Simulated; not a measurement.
{"material": "amorphous Si₇₆H₁₀N₇O₇ at 2.179 g/cm³", "family": "covalent amorphous films", "design": {"base": "Si", "second": "N", "second_percent": 7, "third": "O", "third_percent": 7, "fourth": "H", "fourth_percent": 10, "packing": 92}, "nominal_atomic_percent": {"H": 10.0, "N": 7.0, "O": 7.0, "Si": 76.0}, "method": "One cell of this glass, which learned potentials quenched from the melt and DFT then relaxed. One cell's values scatter about the glass's. Springs hindered gas molecules from forming while it was hot, and O from bonding to C or H. The density is an input. So fast a quench leaves far more dangling bonds than a real film has, and the composition may really crystallise or unmix. VASP then calculated the cells in r²SCAN+rVV10 at one k-point, without spin. A cell counts as relaxed if no force is over 0.15 eV/Å. A learned potential proposes how the ions follow a strain or a field, and directions in which it slides are pinned. That can leave one cell's modulus a fifth too high. The moduli are Voigt's averages, an upper bound. Neighbours are counted within 0.4 Å of the sum of their covalent radii but not across four-membered rings, and their means are over the atoms other than hydrogen. The mean bond length averages each kind of bond's median, and leaves out bonds to hydrogen. The formation energy is from the elements' crystals and molecules, whose runs had their own cutoff and k-meshes, with no correction. The electrons' responses are plain r²SCAN's. The spectrum is of independent electrons on a finer mesh, with the empty bands raised by HSE06's shift. The index is at 633 nm, from ε∞ in a finite field, with that spectrum's dispersion. A defect's absorption can pull a cell's index below √ε∞.", "check_against_measurements": {"summary": "Against measurements on deposited films, at their measured densities, this method's mean error, and its root-mean-square error in a change, were: Young's modulus 15% high and 31% (9 cases, and 4 with no value); index 31% high and 76% (10 cases, and 7 with no value); dielectric constant κ 4% low and 23% (13 cases, and 1 with no value). Over amorphous materials of all sorts, they were 1% high and 2% for 50 bond lengths, and 1% high and 13% for 53 coordination numbers. The index did no better than predicting no change. No formation energy or thermal conductivity was compared.", "properties": {"Young's modulus": {"bar": "missed, with an error in a change of 31%, against a bar of 22% and 143% for predicting no change", "least_change_taken_as_resolved": "37%"}, "dielectric constant κ": {"bar": "missed, with an error in a change of 23%, against a bar of 15% and 40% for predicting no change", "least_change_taken_as_resolved": "27%"}, "mean bond length": {"bar": "missed, with an error in a change of 2.7% among films, against a bar of 2% and 22% for predicting no change", "least_change_taken_as_resolved": "4%"}, "mean coordination number": {"bar": "missed, with an error in a change of 13% (15% among films), against a bar of 10% and 69% for predicting no change", "least_change_taken_as_resolved": "17%"}}, "failed": {"refractive index": "an error in a change of 76%, against a bar of 3.5% and 18% for predicting no change"}}, "atoms_in_the_cell": {"H": 11, "N": 7, "O": 8, "Si": 81}, "density_g_per_cm3": 2.179, "youngs_modulus_gpa": 88.986, "mean_coordination": 3.719, "mean_bond_length_angstrom": 2.232, "formation_energy_ev_per_atom": -0.185, "pressure_gpa": -1.12, "bulk_modulus_gpa": 53.97, "shear_modulus_gpa": 36.315, "failures": [], "structure_from_the_learned_potential": {"cubic_cell_side_angstrom": 12.417, "positions_angstrom": {"H": [[1.321, 0.451, 0.043], [10.22, 2.875, 11.183], [10.986, 0.159, 11.105], [10.987, 9.516, 0.164], [8.969, 0.743, 11.343], [11.47, 3.002, 2.475], [0.702, 7.889, 2.041], [0.355, 3.178, 11.632], [8.868, 11.98, 1.723], [11.023, 12.288, 0.921], [8.599, 3.155, 0.412]], "N": [[5.528, 5.632, 7.611], [7.978, 2.393, 0.655], [3.055, 6.683, 6.866], [5.255, 8.502, 7.424], [7.288, 3.969, 2.934], [6.805, 12.306, 0.138], [7.01, 1.082, 2.798]], "O": [[11.461, 10.156, 2.187], [9.736, 9.433, 4.033], [11.18, 5.485, 10.973], [11.196, 5.422, 1.172], [12.354, 8.908, 4.268], [10.824, 7.582, 2.568], [9.679, 5.387, 3.35], [0.022, 5.653, 3.454]], "Si": [[1.571, 3.74, 10.968], [4.526, 2.525, 1.062], [5.277, 9.946, 6.382], [4.758, 11.638, 3.574], [2.545, 10.033, 0.436], [10.399, 7.16, 6.162], [12.188, 12.343, 5.784], [1.917, 7.116, 5.625], [5.584, 8.75, 9.13], [8.522, 7.901, 11.718], [3.421, 2.406, 11.372], [7.39, 0.471, 8.402], [4.569, 2.756, 9.436], [4.064, 4.516, 2.24], [10.692, 1.545, 8.271], [5.34, 6.778, 10.377], [0.341, 2.225, 7.373], [6.273, 10.192, 2.585], [6.668, 9.048, 4.625], [6.235, 5.386, 2.708], [6.113, 10.963, 11.617], [8.779, 1.651, 6.872], [6.427, 0.683, 4.409], [8.912, 8.836, 5.361], [8.821, 4.038, 3.826], [4.796, 6.93, 6.715], [7.254, 5.341, 7.716], [2.002, 12.207, 5.482], [7.659, 1.227, 11.835], [8.839, 11.13, 9.064], [2.136, 8.194, 1.894], [9.391, 10.585, 6.843], [4.519, 10.797, 9.8], [6.861, 2.573, 1.943], [7.863, 4.025, 9.59], [10.756, 2.631, 3.739], [3.493, 0.722, 2.247], [10.697, 0.337, 4.029], [4.534, 5.075, 8.97], [10.477, 4.899, 6.671], [2.323, 9.901, 10.399], [11.761, 11.783, 2.112], [2.469, 5.998, 8.372], [12.027, 3.538, 5.577], [4.783, 2.364, 5.403], [11.9, 8.487, 9.742], [1.699, 7.575, 9.985], [12.368, 8.419, 5.865], [0.948, 4.194, 8.719], [11.816, 6.21, 12.283], [11.805, 10.426, 6.984], [11.273, 5.069, 9.349], [1.892, 0.491, 7.732], [4.022, 1.47, 7.49], [1.041, 5.135, 4.686], [5.329, 11.897, 7.81], [0.292, 10.67, 9.17], [7.39, 12.084, 1.798], [1.657, 5.967, 11.759], [11.095, 9.017, 3.261], [3.181, 6.325, 1.022], [10.016, 3.208, 9.738], [7.099, 6.688, 0.813], [3.423, 10.375, 4.996], [2.828, 1.6, 4.245], [11.044, 5.977, 2.685], [10.915, 12.086, 9.702], [8.405, 3.966, 6.172], [3.129, 3.912, 4.326], [6.694, 2.071, 9.936], [7.424, 5.84, 10.979], [1.633, 12.067, 1.267], [4.907, 9.692, 0.71], [10.461, 7.129, 8.484], [5.014, 7.454, 0.143], [5.365, 7.116, 4.38], [8.19, 7.204, 9.0], [7.575, 9.554, 10.286], [3.186, 8.246, 3.992], [10.844, 8.263, 11.821], [8.687, 12.36, 5.298]]}}, "structure_relaxed_by_dft": {"cubic_cell_side_angstrom": 12.417, "positions_angstrom": {"H": [[1.272, 0.439, 0.07], [10.24, 2.888, 11.2], [10.916, 0.157, 11.142], [11.0, 9.54, 0.176], [8.945, 0.882, 11.245], [11.388, 2.97, 2.407], [0.683, 7.877, 2.006], [0.295, 3.203, 11.643], [8.923, 12.002, 1.731], [11.054, 12.334, 0.984], [8.868, 2.854, 0.619]], "N": [[5.519, 5.62, 7.604], [7.946, 2.431, 0.604], [3.041, 6.663, 6.836], [5.249, 8.487, 7.411], [7.286, 3.964, 2.959], [6.862, 12.288, 0.1], [7.021, 1.082, 2.765]], "O": [[11.474, 10.165, 2.197], [9.74, 9.457, 4.031], [11.11, 5.53, 10.942], [11.156, 5.433, 1.148], [12.352, 8.904, 4.279], [10.816, 7.59, 2.576], [9.671, 5.402, 3.358], [0.026, 5.642, 3.402]], "Si": [[1.57, 3.651, 10.985], [4.565, 2.528, 0.965], [5.293, 9.946, 6.378], [4.801, 11.628, 3.524], [2.548, 10.038, 0.457], [10.376, 7.163, 6.21], [12.316, 12.236, 5.681], [1.899, 7.108, 5.604], [5.543, 8.708, 9.13], [8.56, 7.901, 11.728], [3.309, 2.094, 11.311], [7.359, 0.494, 8.408], [4.441, 2.769, 9.424], [4.074, 4.486, 2.19], [10.671, 1.581, 8.314], [5.345, 6.751, 10.402], [0.3, 2.309, 7.393], [6.333, 10.177, 2.565], [6.68, 9.054, 4.623], [6.227, 5.383, 2.735], [6.121, 10.949, 11.628], [8.776, 1.682, 6.903], [6.47, 0.672, 4.385], [8.921, 8.848, 5.359], [8.815, 4.06, 3.867], [4.786, 6.913, 6.691], [7.242, 5.346, 7.775], [2.102, 12.205, 5.391], [7.621, 1.272, 11.781], [8.814, 11.136, 9.063], [2.122, 8.172, 1.87], [9.395, 10.603, 6.845], [4.543, 10.788, 9.815], [6.846, 2.586, 1.913], [7.83, 3.989, 9.641], [10.74, 2.646, 3.719], [3.563, 0.72, 2.179], [10.708, 0.37, 4.073], [4.51, 5.087, 8.984], [10.564, 4.894, 6.753], [2.351, 9.914, 10.404], [11.799, 11.785, 2.156], [2.468, 5.999, 8.369], [12.036, 3.536, 5.52], [4.816, 2.327, 5.386], [11.929, 8.534, 9.749], [1.699, 7.566, 9.981], [12.36, 8.434, 5.885], [0.903, 4.233, 8.778], [11.808, 6.192, 12.255], [11.801, 10.439, 7.011], [11.205, 5.12, 9.298], [1.81, 0.473, 7.674], [3.986, 1.469, 7.459], [1.03, 5.153, 4.65], [5.305, 11.892, 7.81], [0.294, 10.739, 9.177], [7.44, 12.087, 1.763], [1.656, 5.918, 11.717], [11.097, 9.023, 3.262], [3.176, 6.308, 0.988], [10.011, 3.248, 9.769], [7.116, 6.718, 0.872], [3.478, 10.357, 4.962], [2.921, 1.602, 4.188], [11.031, 5.984, 2.667], [10.881, 12.108, 9.728], [8.455, 4.015, 6.237], [3.143, 3.924, 4.298], [6.568, 2.079, 9.919], [7.391, 5.766, 11.102], [1.643, 12.074, 1.29], [4.902, 9.698, 0.725], [10.412, 7.267, 8.525], [5.029, 7.456, 0.157], [5.353, 7.133, 4.374], [8.185, 7.167, 9.173], [7.569, 9.539, 10.288], [3.165, 8.237, 3.965], [10.889, 8.276, 11.835], [8.708, 12.393, 5.328]]}}, "run_times": ["melt and quenches on learned NEPs in LAMMPS, and an anneal on PET-MAD-S 1.6, 6 runs (105 to 108 atoms): 3,809 to 4,463 s each on 4 vCPUs (AMD EPYC).", "r²SCAN+rVV10 relaxation in VASP, 6 runs (105 to 108 atoms): 704 to 1,943 s each on 16 vCPUs (AMD EPYC, Intel Xeon).", "r²SCAN response to a field in VASP, 3 runs (105 to 108 atoms): 1,631 to 4,186 s each on 16 vCPUs (AMD EPYC).", "r²SCAN+rVV10 force constants in VASP, 3 runs (105 to 108 atoms): 809 to 1,386 s each on 16 vCPUs (AMD EPYC).", "r²SCAN+rVV10 elastic constants in VASP, 6 runs (105 to 108 atoms): 846 to 1,785 s each on 16 vCPUs (AMD EPYC, Intel Xeon).", "HSE06 levels in VASP, 4 runs (105 to 108 atoms): 172 to 218 s each on 16 vCPUs (AMD EPYC).", "r²SCAN optical spectrum in VASP, 4 runs (105 to 108 atoms): 563 to 827 s each on 16 vCPUs (AMD EPYC, Intel Xeon).", "r²SCAN response to a field in VASP (again, by damped steps, as the Born charges had missed their sum rule) (105 atoms): 3,901 s on 16 vCPUs (AMD EPYC).", "r²SCAN response to a field in VASP, with no result: 116 s on 16 vCPUs (AMD EPYC)."]}